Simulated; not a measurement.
{"formula": "ZrRuP", "space_group": "Pnma", "property": "optical response and colour of a metal", "method": {"name": "r²SCAN", "program": "dft", "known_error": "In our tests on 21 metals, its reflectance near 633 nm missed the measured one by 4 percentage points in the median, but by 19 to 28 in copper, TiN and AuAl₂, and in an earlier test by 38 in VN."}, "notes": ["The spectrum is that of independent particles, without local fields or spin–orbit coupling. The free electrons' damping isn't calculated, but taken as 0.1 eV. The transitions between bands are smeared by 0.1 eV, and their lifetimes, which would smooth peaks and dips, are left out.", "A reflectance is a flat surface's at normal incidence, and the colour is that of its mirror reflection in daylight. They and ε are means over polarisations. The film is free-standing and has that mean ε, and the sunlight is AM1.5G. The sphere is far smaller than the wavelength, and a value for a range is a mean over photon energy.", "The lowest plasmon is taken as the first energy at which ε₁ rises through zero with an ε₂ under 2, or under 5 if that zero is sharp. The strongest peak of energy loss can lie far higher. Over 8 eV ε₁ often grazes zero, so the plasmon can be many eV wide, and another zero could have counted. Its energy hasn't been tested against measurement."], "caution": "The crystal's structure or ground state is in some doubt; see the notes after the results.", "values": {"unscreened_plasma_energy_of_free_electrons_eV": 2.93, "least_unscreened_plasma_energy_over_polarisations_eV": 2.67, "polarisation_of_plasmon_and_onset": "along c", "lowest_plasmon_eV": 21.28, "interband_onset_eV": null, "reflectance_percent": {"450 nm": 49, "550 nm": 49, "633 nm": 56, "650 nm": 55}, "permittivity_at_633_nm": {"ε1": 6.8, "ε2": 27}, "interband_ε2": {"0.5 eV": 26, "0.75 eV": 16, "1 eV": 13, "1.25 eV": 24, "1.5 eV": 30, "2 eV": 25, "3 eV": 16, "5 eV": 12}, "colour_CIELAB": {"L*": 76, "a*": 4, "b*": 1, "C*": 4}, "sunlight_absorbed_by_an_opaque_piece_percent": 48, "daylight_through_a_10_nm_film_percent": 21, "width_of_hyperbolic_range_eV": 0.0, "absorption_of_a_small_sphere_in_water_um2_per_um3": {"400 to 700 nm": 11, "700 to 1350 nm": 3.2}, "mean_interband_ε2_from_800_to_2500_nm": 21}, "structure": {"cell": {"a": 6.452, "b": 3.88, "c": 7.315}, "sites": [["Zr", "4c", 0.0214, 0.25, 0.1821], ["Ru", "4c", 0.1506, 0.25, 0.5609], ["P", "4c", 0.2758, 0.25, 0.8796]], "relaxed_in": "r²SCAN", "starting_structure": "a calculated one from the Materials Project"}, "ground_state": {"method": "r²SCAN", "program": "dft", "energy_above_hull_meV_per_atom": 0, "magnetic_order": "none"}, "notes_on_the_results": {"notes": ["The free electrons' plasma energy is 2.93 eV (2.7 along a, 2.7 along b and 3.4 along c). The plasmon is given for light polarised along c, where the crystal conducts best. That polarisation's ε₁ first rises through zero at 0.85 eV, but with an ε₂ of 17 that is too damped to count as a plasmon. The lowest zero that is sharp, or has little loss, is the plasmon at 21.28 eV.", "Up to 8 eV, the mean ε₂ of the transitions between bands has a local peak of 31 at 1.5 eV. For light polarised along c, the ε₂ of the transitions between bands is already over 1 at 0.3 eV, the lowest energy that is looked at, so no onset is given. A clear window, in which it stays under 1 just above the plasmon, is looked for only where the plasmon lies under 5 eV.", "At 633 nm, by axis, ε is −0.88 + 29i along a, 9.9 + 24i along b and 11 + 28i along c. Depending on the polarisation, it reflects 60% along a, 52% along b and 55% along c, a contrast of 8 points.", "The absorption of a small sphere of it in water has no strong, clear peak between 0.5 and 5 eV, but rises to 39 μm² per μm³ by 5 eV. The sphere's plasmon needs ε₁ near −3.5 and a small ε₂.", "From 4.90 eV to 6.06 eV, ε₁ is negative for one polarisation and positive for another, and that is the widest of several such stretches. But to count as hyperbolic it has to be larger in size than ε₂ in both, and no such range is 0.05 eV wide. Within that stretch it comes nearest at 5.40 eV, where ε is −0.12 + 11i along a, 1.8 + 9.7i along b and −1.7 + 9.4i along c.", "The remaining notes are on the crystal's structure and ground state.", "Learned potentials relaxed some other structures of this formula and put them higher, and DFT didn't calculate them, so one may still be lower."]}, "run_times": {"this_property": ["r²SCAN single point with independent-particle optics (12 atoms, 320 k-points, 96 empty bands): 84 min on 4 vCPUs (AMD EPYC)."]}}